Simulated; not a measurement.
{"formula": "C28H18N6", "space_group": "P-1", "property": "electric field gradients and quadrupole couplings", "method": {"name": "r²SCAN+rVV10", "program": "dft", "known_error": "In our tests on 74 crystals, 83 quadrupole couplings of various elements lay typically 10% from the measured ones, and within 25% four times in five, though small ones can be far off."}, "notes": ["The gradients are for atoms at rest. Vzz is the tensor's principal value of largest size. A coupling is the size of eQVzz/h, for the isotope's tabulated quadrupole moment Q (Stone, IAEA, INDC(NDS)-0833, 2021). A site's number counts its element's sites in the structure's order.", "Our tests had no ²H, and no ¹⁴N in a molecule. Where water or a CH₃, NH₃ or NH₄ group turns, a measured coupling is an average, and can be far smaller."], "caution": "Some of these results are doubtful; see the notes after them.", "values": {"sites": {"C1": {"Vzz_1e21_V_per_m2": 2.43, "asymmetry": 0.13}, "C2": {"Vzz_1e21_V_per_m2": 3.07, "asymmetry": 0.04}, "C3": {"Vzz_1e21_V_per_m2": 2.8, "asymmetry": 0.47}, "C4": {"Vzz_1e21_V_per_m2": 0.97, "asymmetry": 0.87}, "C5": {"Vzz_1e21_V_per_m2": 2.71, "asymmetry": 0.39}, "C6": {"Vzz_1e21_V_per_m2": 2.14, "asymmetry": 0.29}, "C7": {"Vzz_1e21_V_per_m2": 2.85, "asymmetry": 0.24}, "C8": {"Vzz_1e21_V_per_m2": 3.24, "asymmetry": 0.33}, "C9": {"Vzz_1e21_V_per_m2": -2.81, "asymmetry": 0.18}, "C10": {"Vzz_1e21_V_per_m2": 1.33, "asymmetry": 0.91}, "C11": {"Vzz_1e21_V_per_m2": 1.49, "asymmetry": 0.34}, "C12": {"Vzz_1e21_V_per_m2": -3.35, "asymmetry": 0.1}, "C13": {"Vzz_1e21_V_per_m2": -3.24, "asymmetry": 0.08}, "C14": {"Vzz_1e21_V_per_m2": -2.18, "asymmetry": 0.09}, "H1": {"Vzz_1e21_V_per_m2": 2.67, "asymmetry": 0.03, "isotope": "2H", "quadrupole_coupling_size_MHz": 0.185, "highest_NQR_line_MHz": 0.14}, "H2": {"Vzz_1e21_V_per_m2": 2.7, "asymmetry": 0.05, "isotope": "2H", "quadrupole_coupling_size_MHz": 0.186, "highest_NQR_line_MHz": 0.142}, "H3": {"Vzz_1e21_V_per_m2": 2.92, "asymmetry": 0.07, "isotope": "2H", "quadrupole_coupling_size_MHz": 0.202, "highest_NQR_line_MHz": 0.155}, "H4": {"Vzz_1e21_V_per_m2": 2.87, "asymmetry": 0.06, "isotope": "2H", "quadrupole_coupling_size_MHz": 0.198, "highest_NQR_line_MHz": 0.151}, "H5": {"Vzz_1e21_V_per_m2": 2.95, "asymmetry": 0.07, "isotope": "2H", "quadrupole_coupling_size_MHz": 0.204, "highest_NQR_line_MHz": 0.156}, "H6": {"Vzz_1e21_V_per_m2": 2.89, "asymmetry": 0.06, "isotope": "2H", "quadrupole_coupling_size_MHz": 0.2, "highest_NQR_line_MHz": 0.153}, "H7": {"Vzz_1e21_V_per_m2": 2.78, "asymmetry": 0.04, "isotope": "2H", "quadrupole_coupling_size_MHz": 0.192, "highest_NQR_line_MHz": 0.146}, "H8": {"Vzz_1e21_V_per_m2": 2.76, "asymmetry": 0.1, "isotope": "2H", "quadrupole_coupling_size_MHz": 0.19, "highest_NQR_line_MHz": 0.147}, "H9": {"Vzz_1e21_V_per_m2": 3.32, "asymmetry": 0.18, "isotope": "2H", "quadrupole_coupling_size_MHz": 0.229, "highest_NQR_line_MHz": 0.182}, "N1": {"Vzz_1e21_V_per_m2": -7.76, "asymmetry": 0.26, "Vzz_axis": "at 89° to the line to its nearest atom, an H", "isotope": "14N", "quadrupole_coupling_size_MHz": 3.84, "highest_NQR_line_MHz": 3.12}, "N2": {"Vzz_1e21_V_per_m2": -7.17, "asymmetry": 0.28, "Vzz_axis": "towards a neighbouring C", "isotope": "14N", "quadrupole_coupling_size_MHz": 3.54, "highest_NQR_line_MHz": 2.91}, "N3": {"Vzz_1e21_V_per_m2": -7.81, "asymmetry": 0.3, "Vzz_axis": "towards a neighbouring C", "isotope": "14N", "quadrupole_coupling_size_MHz": 3.86, "highest_NQR_line_MHz": 3.19}}}, "structure": {"cell": {"a": 6.874, "b": 8.441, "c": 9.574, "alpha": 91.5, "beta": 108.87, "gamma": 110.14}, "sites": [["C", "2i", 0.002, 0.4615, 0.2226], ["C", "2i", 0.0189, 0.388, 0.3539], ["C", "2i", 0.0243, 0.9448, 0.1428], ["C", "2i", 0.0407, 0.8838, 0.2894], ["C", "2i", 0.1321, 0.159, 0.9849], ["C", "2i", 0.1228, 0.776, 0.6475], ["C", "2i", 0.1547, 0.6283, 0.9131], ["C", "2i", 0.1647, 0.1117, 0.1306], ["C", "2i", 0.2782, 0.869, 0.784], ["C", "2i", 0.295, 0.796, 0.919], ["C", "2i", 0.3299, 0.2315, 0.2536], ["C", "2i", 0.3969, 0.2054, 0.4043], ["C", "2i", 0.4452, 0.3992, 0.2333], ["C", "2i", 0.4611, 0.9276, 0.033], ["H", "2i", 0.2001, 0.871, 0.3434], ["H", "2i", 0.0921, 0.2393, 0.726], ["H", "2i", 0.1156, 0.5902, 0.2296], ["H", "2i", 0.1443, 0.461, 0.4589], ["H", "2i", 0.1114, 0.8306, 0.5457], ["H", "2i", 0.1728, 0.571, 1.014], ["H", "2i", 0.0271, 0.9743, 0.3658], ["H", "2i", 0.2404, 0.2832, 0.9745], ["H", "2i", 0.446, 0.1153, 0.7391], ["N", "2i", 0.4289, 0.0354, 0.8156], ["N", "2i", 0.4623, 0.1931, 0.5299], ["N", "2i", 0.4644, 0.4624, 0.7827]], "relaxed_in": "r²SCAN+rVV10", "starting_structure": "a measured one from the Crystallography Open Database"}, "ground_state": {"method": "r²SCAN+rVV10", "program": "dft", "energy_above_hull_meV_per_atom": 265, "magnetic_order": "none"}, "notes_on_the_results": {"notes": ["By Löwdin's projections, N1's p orbital along the axis of Vzz holds 1.59 electrons, and the two across it 1.23 each on average; N2's p orbital along the axis of Vzz holds 1.48 electrons, and the two across it 1.13 each on average; N3's p orbital along the axis of Vzz holds 1.49 electrons, and the two across it 1.11 each on average. These counts move charge from anions to cations, so they compare only between sites with like neighbours, and to about 0.03 electron. In our tests such counts followed large changes of a gradient, but not always those of about 10%.", "Where the asymmetry is near 1, Vzz's sign and axis say little.", "The remaining notes are on the crystal's structure and ground state.", "Its volume ends 7% smaller than in the measured structure from which it began. The calculation leaves out thermal and zero-point expansion.", "In r²SCAN+rVV10, a gap as narrow as this crystal's is often half the real one, or less."]}, "run_times": {"this_property": ["r²SCAN+rVV10 single point with electric field gradients (52 atoms, 96 k-points): 25 s on 16 vCPUs (AMD EPYC).", "r²SCAN+rVV10 single point (52 atoms, 96 k-points): 34 s on 16 vCPUs (AMD EPYC).", "Together these used 16 vCPU-minutes."]}}